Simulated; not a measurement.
{"formula": "CuAs4S3Cl", "space_group": "Pbcm", "property": "Bader charges", "method": {"name": "r²SCAN+rVV10, with Bader's analysis of the density", "program": "our DFT code", "known_error": "In our tests on over 100 crystals, our DFT code's and VASP's mean charges of an element differed by 0.01 e in the median, and by about 0.3 e at most, in perchlorates, where our DFT code's match a calculation with all the electrons."}, "notes": ["Sites are numbered by element in the order of the structure's list, and are given only where an element's atoms differ by 0.05 e or more.", "A Bader charge is not an oxidation state: in a salt it's usually smaller, and in an alloy it also counts how the atoms share the space.", "Our own script averages the atoms' charges, and gives any maximum of the density on a bond between two like atoms of a non-metal or metalloid to those atoms.", "The remaining notes are on the crystal's structure and ground state.", "r²SCAN binds monovalent Cu in halides too weakly against divalent Cu and the metal, by 0.3 to 0.5 eV for each Cu atom in our tests against measurement. So it makes the real CuCl, CuBr and CuI unstable, and halides with less Cu too stable.", "r²SCAN+rVV10 puts Cu's and Ag's filled d levels too high, so such a compound's gap is typically 0.6 to 1.1 eV too narrow, and can close."], "structure": {"cell": {"a": 10.944, "b": 11.03, "c": 7.141}, "sites": [["Cu", "4c", 0.1954, 0.25, 0], ["As", "4d", 0.2513, 0.7149, 0.25], ["As", "4d", 0.431, 0.4409, 0.25], ["As", "8e", 0.1402, 0.5541, 0.0761], ["S", "4d", 0.4427, 0.6436, 0.25], ["S", "8e", 0.2948, 0.0736, 0.5088], ["Cl", "4d", 0.0556, 0.2353, 0.25]], "relaxed_in": "r²SCAN+rVV10", "starting_structure": "a calculated one from the Materials Project"}, "values": {"mean_charges_e": {"Cu": 0.62, "As": 0.46, "S": -0.6, "Cl": -0.66}, "charges_of_unlike_sites_e": {"As1": 0.3, "As2": 0.83, "As3": 0.35}, "mean_basin_volumes_Å3": {"Cu": 13.9, "As": 24.2, "S": 25.9, "Cl": 27.1}}, "ground_state": {"method": "r²SCAN+rVV10", "program": "our DFT code", "energy_above_hull_meV_per_atom": 14, "magnetic_order": "none"}, "run_times": {"this_property": ["Our DFT code, r²SCAN+rVV10 single point with Bader charges (36 atoms, 54 k-points): 38 s on 16 vCPUs (AMD EPYC)."]}}